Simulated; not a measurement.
{"formula": "La2ZrIr4Ga3", "space_group": "P-4m2", "property": "optical response and colour of a metal", "method": {"name": "r²SCAN", "program": "dft", "known_error": "In our tests on 21 metals, its reflectance near 633 nm missed the measured one by 4 percentage points in the median, but by 19 to 28 in copper, TiN and AuAl₂, and in an earlier test by 38 in VN."}, "notes": ["The spectrum is that of independent particles, without local fields or spin–orbit coupling. The free electrons' damping isn't calculated, but taken as 0.1 eV. The transitions between bands are smeared by 0.1 eV, and their lifetimes, which would smooth peaks and dips, are left out.", "A reflectance is a flat surface's at normal incidence, and the colour is that of its mirror reflection in daylight. They and ε are means over polarisations. The film is free-standing and has that mean ε, and the sunlight is AM1.5G. The sphere is far smaller than the wavelength, and a value for a range is a mean over photon energy.", "r²SCAN misplaces the f levels of La, so the transitions from or to them are unreliable.", "The lowest plasmon is taken as the first energy at which ε₁ rises through zero with an ε₂ under 2, or under 5 if that zero is sharp. The strongest peak of energy loss can lie far higher. Over 8 eV ε₁ often grazes zero, so the plasmon can be many eV wide, and another zero could have counted. Its energy hasn't been tested against measurement."], "structure": {"cell": {"a": 4.258, "c": 10.892}, "sites": [["La", "2g", 0, 0.5, 0.2727], ["Zr", "1a", 0, 0, 0], ["Ir", "1c", 0.5, 0.5, 0.5], ["Ir", "1d", 0, 0, 0.5], ["Ir", "2g", 0, 0.5, 0.8538], ["Ga", "1b", 0.5, 0.5, 0], ["Ga", "2g", 0, 0.5, 0.6186]], "relaxed_in": "r²SCAN", "starting_structure": "a calculated one from the Alexandria database"}, "values": {"unscreened_plasma_energy_of_free_electrons_eV": 2.66, "least_unscreened_plasma_energy_over_polarisations_eV": 2.18, "polarisation_of_plasmon_and_onset": "across c", "lowest_plasmon_eV": 13.69, "interband_onset_eV": null, "reflectance_percent": {"450 nm": 48, "550 nm": 48, "633 nm": 47, "650 nm": 48}, "permittivity_at_633_nm": {"ε1": 5.1, "ε2": 17}, "interband_ε2": {"0.5 eV": 53, "0.75 eV": 34, "1 eV": 22, "1.25 eV": 28, "1.5 eV": 27, "2 eV": 17, "3 eV": 17, "5 eV": 9.9}, "colour_CIELAB": {"L*": 75, "a*": 1, "b*": -1, "C*": 1}, "sunlight_absorbed_by_an_opaque_piece_percent": 47, "daylight_through_a_10_nm_film_percent": 25, "width_of_hyperbolic_range_eV": 0.0, "absorption_of_a_small_sphere_in_water_um2_per_um3": {"400 to 700 nm": 13, "700 to 1350 nm": 4.8}, "mean_interband_ε2_from_800_to_2500_nm": 32}, "ground_state": {"method": "r²SCAN", "program": "dft", "energy_above_hull_meV_per_atom": 9, "magnetic_order": "none"}, "notes_on_the_results": {"notes": ["The free electrons' plasma energy is 2.66 eV (2.9 across c and 2.2 along c). The plasmon is given for light polarised across c, where the crystal conducts best. That polarisation's ε₁ first rises through zero at 0.82 eV, but with an ε₂ of 24 that is too damped to count as a plasmon. The lowest zero that is sharp, or has little loss, is the plasmon at 13.69 eV.", "Up to 8 eV, the mean ε₂ of the transitions between bands has a local peak of 30 at 1.4 eV. For light polarised across c, the ε₂ of the transitions between bands is already over 1 at 0.3 eV, the lowest energy that is looked at, so no onset is given. A clear window, in which it stays under 1 just above the plasmon, is looked for only where the plasmon lies under 5 eV.", "At 633 nm, depending on the polarisation, it reflects 49% across c and 43% along c, a contrast of 6 points.", "The absorption of a small sphere of it in water has no strong, clear peak between 0.5 and 5 eV, but rises to 52 μm² per μm³ by 5 eV. The sphere's plasmon needs ε₁ near −3.5 and a small ε₂.", "From 2.64 eV to 3.65 eV, ε₁ is negative for one polarisation and positive for another, and that is the widest of several such stretches. But to count as hyperbolic it has to be larger in size than ε₂ in both, and no such range is 0.05 eV wide. Within that stretch it comes nearest at 3.17 eV, where ε is 2.7 + 15i across c and −3.5 + 19i along c."]}, "run_times": {"this_property": ["r²SCAN single point with independent-particle optics (10 atoms, 294 k-points, 147-point k-mesh for the optics, 181 bands, k·p interpolation between the k-points): 2.8 min on 4 vCPUs (AMD EPYC)."]}}